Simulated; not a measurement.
{"formula": "Rb2LiMnH6", "space_group": "P-3m1", "property": "orbital make-up of the electronic states", "method": {"name": "r²SCAN, with Löwdin's projections of the states", "program": "our DFT code", "known_error": "In our tests on 61 crystals, our DFT code and VASP agreed within 0.05 eV on a centre and 1 point on a share nine times in ten, but another choice of orbitals often changes a share by 10 to 60% of itself, and typically moves a centre by 0.1 eV, or by 0.3 for an early metal's d and 0.7 for a metal's p."}, "notes": ["Our DFT code projects the states on free atoms' orbitals, made orthogonal by Löwdin's method, and our own script averages over energy, so counts and shares are approximate.", "A shell's centre is the mean energy of the middle 80% of its filled states, over all its element's atoms, and its marks are the means around their 10% and 90% points. Its count includes its share of the bonds, so a formally empty shell has one too.", "Energies are from the valence-band top, and states are counted down to −12 eV, or −17 for Rb 4p. A shell may have gaps between its marks, so its centre is a mean and needn't be a level. Weight in a distant band can pull a mark far out, and the centre too.", "The shares of the highest filled and the lowest empty state are means over any states that are degenerate with them. Those within 0.3 eV can differ, since a flatter band nearby can outweigh that state.", "The rest of the states lies in shells that aren't named, such as most elements' outer s, or in no orbital, as between the atoms. Most metals' empty p shells aren't projected on, so their neighbours' counts and shares take in part of that weight.", "These states are calculated without spin–orbit coupling, which would split Rb 4p.", "The remaining notes are on the crystal's structure and ground state.", "r²SCAN can choose the wrong magnetic order, or give one to a crystal that really has none."], "caution": "The crystal's structure or ground state is in some doubt; see the notes after the results.", "structure": {"cell": {"a": 5.906, "c": 4.868}, "sites": [["Rb", "2d", "1/3", "2/3", 0.2514], ["Li", "1a", 0, 0, 0], ["Mn", "1b", 0, 0, 0.5], ["H", "6i", 0.1313, 0.8687, 0.7036]], "relaxed_in": "r²SCAN", "starting_structure": "a calculated one, made by putting other elements into a structure from the Materials Project or the Crystallography Open Database and relaxing it with the learned potential PET-OMat"}, "values": {"filled_shells": {"Rb 4p": {"electrons_per_atom": 6.0, "centre_eV": -12.11, "lower_mark_eV": -12.3, "upper_mark_eV": -12.0}, "Mn 3d": {"electrons_per_atom": 5.8, "centre_eV": -2.44, "lower_mark_eV": -4.1, "upper_mark_eV": -0.1}, "H 1s": {"electrons_per_atom": 1.4, "centre_eV": -3.67, "lower_mark_eV": -5.7, "upper_mark_eV": -3.0}}, "shares_within_0.3_eV_of_the_valence_band_top_percent": {"Mn 3d": 93, "H 1s": 1, "the rest": 6}, "shares_within_0.3_eV_of_the_conduction_band_bottom_percent": {"Mn 3d": 78, "H 1s": 4, "the rest": 18}, "shares_of_the_highest_filled_state_percent": {"Mn 3d": 92, "H 1s": 1, "the rest": 7}, "shares_of_the_lowest_empty_state_percent": {"Mn 3d": 73, "H 1s": 3, "the rest": 24}, "other_spins_edge_below_the_valence_band_top_eV": 1.35, "other_spins_edge_above_the_conduction_band_bottom_eV": 0.52, "top_and_bottom_have_opposite_spins": false}, "ground_state": {"method": "r²SCAN", "program": "our DFT code", "energy_above_hull_meV_per_atom": 0, "magnetic_order": "ferromagnetic", "kind_of_order_is_decided_in_this_method": false}, "notes_on_the_results": {"notes": ["The highest energy at which Rb 4p holds most of the states is −11.91 eV, and the next band begins 5.00 eV above that.", "The remaining notes are on the crystal's structure and ground state.", "The magnetic order is undecided, since the lowest states are too close to rank with confidence.", "The gap depends on the order: in r²SCAN and on the same k-points, another state, with opposed spins and no net moment, has a gap that is 0.05 eV wider.", "Without a U, the gap in r²SCAN of a compound with moments on an open d shell can be several times too narrow."]}, "run_times": {"this_property": ["Our DFT code, r²SCAN single point with density of states (10 atoms, 6×6×6 k-mesh, 1,452-point k-mesh for the density of states, spin-polarised): 9 s on 16 vCPUs (AMD EPYC)."]}}